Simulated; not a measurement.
{"formula": "Cs2CoFeSe4", "space_group": "Fddd", "property": "Bader charges", "method": {"name": "r²SCAN+rVV10, with Bader's analysis of the density", "program": "our DFT code", "known_error": "In our tests on over 100 crystals, our DFT code's and VASP's mean charges of an element differed by 0.01 e in the median, and by about 0.3 e at most, in perchlorates, where our DFT code's match a calculation with all the electrons."}, "notes": ["A Bader charge is not an oxidation state: in a salt it's usually smaller, and in an alloy it also counts how the atoms share the space.", "Our own script averages the atoms' charges, and gives any maximum of the density on a bond between two like atoms of a non-metal or metalloid to those atoms.", "The remaining notes are on the crystal's structure and ground state.", "r²SCAN's large moments can open a gap in a chalcogenide or pnictide of Fe, Co or Ni that is really a metal, as FeSe is, though a real gap may also be over twice as wide.", "r²SCAN+rVV10 can choose the wrong magnetic order, or give one to a crystal that really has none."], "values": {"mean_charges_e": {"Cs": 0.81, "Co": 0.73, "Fe": 0.97, "Se": -0.83}, "mean_basin_volumes_Å3": {"Cs": 38.1, "Co": 13.1, "Fe": 12.7, "Se": 37.3}}, "structure": {"origin_choice": 2, "cell": {"a": 5.777, "b": 13.9, "c": 25.027}, "sites": [["Cs", "16g", 0.125, 0.125, 0.4469], ["Co", "8a", 0.125, 0.125, 0.125], ["Fe", "8b", 0.125, 0.125, 0.625], ["Se", "32h", 0.1222, 0.2822, 0.3223]], "relaxed_in": "r²SCAN+rVV10", "starting_structure": "a calculated one from the Alexandria database"}, "ground_state": {"method": "r²SCAN+rVV10", "program": "our DFT code", "energy_above_hull_meV_per_atom": 15, "magnetic_order": "antiferromagnetic"}, "run_times": {"this_property": ["Our DFT code, r²SCAN+rVV10 single point with Bader charges, with its SCF unconverged (16 atoms, 240 k-points, spin-polarised): 12 min on 16 vCPUs (Intel Xeon).", "Our DFT code, r²SCAN+rVV10 single point with Bader charges (16 atoms, 240 k-points, spin-polarised): 12 min on 32 vCPUs (Intel Xeon).", "Together these used 9.8 vCPU-hours."]}}